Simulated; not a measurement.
{"formula": "WMo3", "space_group": "Cmmm", "property": "plasma frequency and Fermi velocity", "method": {"name": "r²SCAN", "program": "The DFT code and BoltzTraP2 26.3.1", "known_error": "In our tests on 28 metals, its plasma frequencies missed the measured ones by 13% in the median and were mostly too high, most of all in the magnets Fe and FeSn, at 1.7 and 2.6 times the measured."}, "notes": ["BoltzTraP2 interpolated the bands from 1386 irreducible k-points. The sums over the Fermi surface are at 300 K, without spin–orbit coupling. The plasma frequency is Drude's, unscreened. All electrons are taken to have one mean free path λ, which isn't calculated. Correlations that make electrons heavier are left out."], "values": {"plasma_frequency_eV": 8.03, "rms_fermi_velocity_1e5_m_per_s": 8.82, "resistivity_times_mean_free_path_1e-16_ohm_m2": 7.08, "lowest_plasma_frequency_eV": 7.86, "highest_plasma_frequency_eV": 8.17, "resistivity_times_mean_free_path_along_best_axis_1e-16_ohm_m2": 6.69, "resistivity_times_mean_free_path_along_worst_axis_1e-16_ohm_m2": 7.56}, "structure": {"cell": {"a": 3.155, "b": 4.465, "c": 8.925}, "sites": [["W", "2a", 0, 0, 0], ["Mo", "2d", 0, 0, 0.5], ["Mo", "4l", 0, 0.5, 0.2504]], "relaxed_in": "r²SCAN", "starting_structure": "a calculated one from the Alexandria database"}, "ground_state": {"method": "r²SCAN", "program": "dft", "energy_above_hull_meV_per_atom": 6, "magnetic_order": "none"}, "notes_on_the_results": {"notes": ["The plasma frequency is 8.17 eV along a, 8.06 along b and 7.86 along c, with a root mean square of 8.03. On their own k-mesh, these sums have 0.50 states per eV and atom at the Fermi level.", "The resistivity times λ is 6.69 × 10⁻¹⁶ Ω m² along a, 7.03 along b and 7.56 along c, with a harmonic mean of 7.08."]}, "run_times": {"this_property": ["r²SCAN single point with band energies, 4 runs (4 atoms, 784 k-points): from 14 s (bands at 320 k-points) to 22 s (bands at 556 k-points) on 4 vCPUs (AMD EPYC), summing to 65 s.", "r²SCAN single point with band energies (4 atoms, 784 k-points, bands at 1,386 k-points): 11 s on 16 vCPUs (AMD EPYC).", "BoltzTraP2, band interpolation and Boltzmann transport, 3 runs (4 atoms, 9 bands): from 17 s (232 irreducible k-points) to 28 s (1,386 irreducible k-points) on 4 vCPUs (Intel Xeon), summing to 62 s.", "Together these used 11 vCPU-minutes."]}}